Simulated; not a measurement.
{"formula": "Ba2LaFe3O9", "space_group": "P-3m1", "property": "refractive index and optical absorption", "method": {"name": "r²SCAN+U by independent particles, moved to HSE06's gap, without excitons, local fields, phonons or spin–orbit coupling", "program": "dft", "known_error": "We have no test on magnets, and in our tests on 54 other crystals with direct gaps over 1.2 eV, it missed the refractive index measured below the gap by 3% on average."}, "notes": ["HSE06 can hold up moments and open a false gap in a compound that is really a metal, as many with one d electron or a mixed valence are.", "The onsets share the error of HSE06's gap. In our tests on 44 magnetic insulators of 3d metals, HSE06 missed the measured gap, mostly an edge of absorption, by 0.7 eV on average, and was usually too wide.", "The remaining notes are on the crystal's structure and ground state.", "In our tests on oxides, the gap in r²SCAN with a U missed measured ones by 0.5 eV on average, and was about as often too wide as too narrow.", "r²SCAN+U can choose the wrong magnetic order, or give one to a crystal that really has none."], "caution": "Some of these results are doubtful; see the notes after them.", "values": {"refractive_index_at_long_wavelengths": 3.9, "electronic_permittivity": 15.2, "refractive_index_at_589_nm": 2.02, "refractive_index_at_589_nm_by_polarisation": {"across c": 1.93, "along c": 2.18}, "birefringence_at_long_wavelengths": 1.11, "birefringence_at_589_nm": 0.249, "abbe_number": null, "onset_of_direct_absorption_at_1_per_μm_eV": 0.67, "onset_above_band_gap_eV": 0.07, "onset_of_direct_absorption_at_10_per_μm_eV": 0.69, "direct_absorption_at_589_nm_per_μm": 34, "efficiency_of_an_ideal_solar_cell_0.5_μm_thick_by_direct_absorption_percent": 18.6}, "structure": {"cell": {"a": 5.577, "c": 6.817}, "sites": [["Ba", "2d", "1/3", "2/3", 0.3364], ["La", "1a", 0, 0, 0], ["Fe", "1b", 0, 0, 0.5], ["Fe", "2d", "1/3", "2/3", 0.8317], ["O", "3e", 0.5, 0, 0], ["O", "6i", 0.1639, 0.8361, 0.681]], "relaxed_in": "r²SCAN+U (U = 2.5 eV on Fe)", "starting_structure": "a calculated one from the Materials Project"}, "ground_state": {"method": "r²SCAN+U", "program": "dft", "energy_above_hull_meV_per_atom": 19, "magnetic_order": "antiferromagnetic"}, "notes_on_the_results": {"notes": ["Every transition is moved up by 0.44 eV, which makes the least direct gap 0.67 eV, as in HSE06. The band gap in HSE06 is 0.60 eV, and without phonons nothing is absorbed between the two.", "The transition across r²SCAN+U's least direct gap is weak: its Kane energy 2|p|²/m is 0.92 eV, as a mean over polarisations (1.4 across c and 0.01 along c). That is summed over the 2 transitions within about 0.03 eV of the lowest. The first transition at that point whose mean Kane energy is 1 eV or more lies 2.76 eV higher. But absorption is strong just above that gap, so the transition across the least direct gap doesn't describe the edge.", "Some polarisation reaches 1 per μm at 0.67 eV, and at 0.85 eV all of them do, a spread of 0.18 eV. By axis, it is first reached at 0.67 eV across c and 0.85 eV along c.", "Up to 8 eV, the mean ε₂, smoothed, has peaks of 16 at 0.8 eV, 12 at 1.9 eV, 7.8 at 3.7 eV and 3.2 at 6.9 eV.", "Light of 589 nm lies above the direct gap, so the index there is the real part of a complex one, which we haven't tested and which can change fast with the wavelength. The mean index doesn't rise from 656 nm to 486, where it is 3.86 and 1.85, so it has no Abbe number.", "Sunlight (AM1.5G) offers 62.2 mA/cm² above the band gap of 0.60 eV, of which a film 500 nm thick on a mirror, with no reflection at its front, absorbs 61.1 by direct transitions. With only the radiative loss of a perfect absorber with that gap, a film's efficiency would be 18.6%. That is as uncertain as the absorption near the edge.", "The shift exceeds the gap that it corrects, so the strength of the absorption near the edge is uncertain. Where that absorption is strong, the index is uncertain too, even at long wavelengths. In a magnet one shift for all transitions is crude, and those within an ion's own shell, which colour many such crystals, are missing. Its magnetic order, with its orbitals, has less symmetry than the given structure, and so adds to any difference between polarisations. Domains, or warmth, would average that part out. r²SCAN+U misplaces the f levels of La, so the transitions from or to them are unreliable.", "The remaining notes are on the crystal's structure and ground state.", "In its magnetic order, a distortion shifts atoms by up to 0.05 Å, which is averaged out in the structure that is given."]}, "run_times": {"this_property": ["HSE06 single point with band energies, 2 runs (30 atoms, 36 k-points, spin-polarised): 2.9 min (bands at 5 k-points) and 3.4 min (bands at 6 k-points) on 16 vCPUs (AMD EPYC).", "PBEsol+U single point (30 atoms, 9 k-points, spin-polarised): 11 s on 4 vCPUs (AMD EPYC).", "HSE06 single point (30 atoms, 36 k-points, spin-polarised): 4.0 min on 16 vCPUs (AMD EPYC).", "r²SCAN+U single point with independent-particle optics, 2 runs (30 atoms, 144 k-points, spin-polarised): 57 s (1 k-point for the optics, 109 empty bands) and 2.0 h (157 empty bands) on 16 vCPUs (AMD EPYC).", "Together these used 35 vCPU-hours."]}}